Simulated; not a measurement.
{"material": "ScCu₂Ga on AlGaSb₂(001)", "family": "metallic compounds on III–V and II–VI semiconductors", "design": {"semiconductor": "AlGaSb2", "face": "(001)", "contact": "ScCu2Ga"}, "name": "ScCu₂Ga on AlGaSb₂(001)", "semiconductor": "AlGaSb2", "semiconductor_face": "(001)", "contact": "ScCu2Ga", "contact_structure": "relaxed from COD 1524876", "contact_space_group": "Fm-3m", "spin": "none, so any magnetic order is left out", "terminating_element": null, "segregated_element": null, "method": "Periodic cells of alternating semiconductor and contact, each with two interfaces and its own orientation of the contact, which takes the strain. The learned potential PET-MAD chose each cell's endings and arrangement. Our DFT code then relaxed all but the semiconductor's middle in r²SCAN (with that build's own PAW datasets, at 480 eV). That build's own runs of the bulk crystals set its energies and levels against tables of the crystals' lattices, energies of formation and HSE06 band edges. Those tables and the comparison with measurements were made beforehand, with older builds of our DFT code. A barrier joins r²SCAN's Fermi level to the bulk's HSE06 band edges through the electrostatic potential in that middle, with spin–orbit coupling in the valence edge. It and the interface energy are means of the cell's two interfaces. The interface energy is against the bulk semiconductor and the strained contact, whose strain energy is the learned potential's, at the chemical potentials given, which are in the middle of any range that is left free, and against the pure element for any added atoms. That with no reservoir has each cell at the potentials that favour it least, of those that the two crystals allow with the difference between the two mixed elements held as given. A relaxation has settled once its forces are under 0.12 eV/Å and the next step promises under 0.03 eV, or once they are under 0.35 eV/Å and two steps have gained under 0.03 eV.", "check_against_measurements": {"summary": "This method failed its comparison with measurements on such contacts. Against 47 published barriers of cleanly laid contacts on III–V crystals, nearly all pure metals and two on an antimony-covered face, it was 0.30 eV off (root mean square), and 0.19 eV too low on average. The difference between two contacts on one crystal was 0.22 eV off, which is worse than the 0.17 eV of predicting none, though the difference between two semiconductors under one metal did beat that. These compounds, the ordered alloys and interface energies are unchecked. So these values are this method's, and aren't known to be a real contact's.", "properties": {}}, "notes": ["with one cell, the barrier is that of the arrangement found, and another search could give a different one", "every interface is clean and at 0 K; the search lets the outer 3 to 4 Å of each crystal mix, which for a reactive metal can take up most or all of the contact, as that may be only 11 Å thick", "the search is short and can miss the lowest arrangement, and the barriers have no image lowering or band bending", "the k-mesh is shifted to leave out the zone's centre, so states at a band's very edge aren't sampled; a negative barrier means that the Fermi level lies in the band, and its size is rough", "VASP supplied the band edges' small steps from the k-mesh to the true extrema, and the spin–orbit shift", "the two mixed elements' chemical potentials differ as the energies of formation of AlSb and GaSb do, or as nearly as the contact allows", "AlGaSb₂ is an ordered crystal, which stands for the alloy with equal parts", "a parent compound's calculated gap is 0.2 to 0.4 eV too narrow, so this crystal's is probably narrower than the real alloy's"], "caution": "Some of these results are doubtful; see the notes after them.", "electron_barrier_eV": 0.34, "hole_barrier_eV": 0.5, "hse06_band_gap_eV": 0.85, "interface_energy_J_per_m2": 0.02, "interface_energy_with_no_reservoir_J_per_m2": 0.66, "values_are": "means over the cells", "cells_without_a_result": 0, "barrier_standard_error_eV": 0.35, "barrier_standard_error_is": "from the difference between a cell's two interfaces", "chemical_potentials_against_the_elements_eV": {"Al": -0.3, "Ga": -0.23, "Sb": -0.23, "Sc": -0.7, "Cu": -0.35}, "cells": [{"contact_face": "(100)", "contact_strains_percent": [0.5, 0.5], "area_angstrom2": 38.0, "formula": "Al8Cu16Ga16Sb17Sc11", "electron_barrier_eV": 0.34, "hole_barrier_eV": 0.5, "interface_energy_J_per_m2": 0.02, "rough_electron_barriers_at_the_semiconductors_upper_and_lower_faces_from_the_field_in_its_middle_eV": [0.69, 0.0], "k_mesh": [4, 4, 1], "largest_force_eV_per_angstrom": 0.085, "relaxation_settled": true, "thickest_mixed_layer_angstrom": 0.1, "contact_atoms": 36, "contact_atoms_over_3.6_angstrom_from_the_semiconductors": 23, "structure_from_the_learned_potential": {"lattice_angstrom": [[4.358, 4.358, 0.0], [-4.358, 4.358, 0.0], [-0.163, 2.167, 39.305]], "species": ["Sc", "Sc", "Ga", "Ga", "Cu", "Cu", "Cu", "Cu", "Ga", "Ga", "Sc", "Sc", "Sc", "Sb", "Sb", "Al", "Al", "Sb", "Sb", "Ga", "Ga", "Sb", "Sb", "Al", "Al", "Sb", "Sb", "Ga", "Ga", "Sb", "Sb", "Al", "Al", "Sb", "Sb", "Ga", "Ga", "Sb", "Sb", "Al", "Al", "Sb", "Sb", "Ga", "Sc", "Sc", "Sb", "Ga", "Cu", "Cu", "Cu", "Cu", "Ga", "Sc", "Ga", "Sc", "Cu", "Cu", "Cu", "Cu", "Sc", "Sc", "Ga", "Ga", "Cu", "Cu", "Cu", "Cu"], "cartesian_positions_angstrom": [[-2.163, 2.187, -17.856], [2.183, 2.188, -17.855], [0.012, 0.012, -17.806], [0.012, 4.37, -17.804], [-2.17, 4.365, -16.333], [2.194, 4.365, -16.331], [0.008, 6.554, -16.233], [0.009, 2.189, -16.241], [2.124, 6.548, -14.892], [-2.108, 6.546, -14.888], [0.009, 0.098, -14.64], [0.01, 4.287, -14.647], [0.003, 6.547, -12.482], [2.186, 4.367, -12.475], [-2.167, 4.361, -12.474], [-2.052, 2.185, -10.775], [2.059, 2.185, -10.777], [-0.0, 6.54, -9.29], [0.002, 2.183, -9.151], [-0.0, -0.034, -7.681], [-0.0, 4.401, -7.68], [2.179, 4.358, -6.152], [-2.179, 4.358, -6.152], [2.179, 2.179, -4.608], [2.179, 6.537, -4.608], [0.0, 6.537, -3.064], [0.0, 2.179, -3.064], [0.0, 0.0, -1.532], [0.0, 4.358, -1.532], [2.179, 4.358, 0.0], [-2.179, 4.358, 0.0], [2.179, 2.179, 1.544], [2.179, 6.537, 1.544], [0.0, 6.537, 3.088], [0.0, 2.179, 3.088], [0.0, 0.0, 4.62], [0.0, 4.358, 4.62], [2.179, 4.358, 6.152], [-2.179, 4.358, 6.152], [2.17, 2.197, 7.705], [2.167, 6.518, 7.705], [-0.013, 2.396, 9.24], [-0.014, 6.311, 9.244], [-3.975, 4.353, 10.349], [-0.083, 2.205, 12.152], [-0.09, 6.501, 12.157], [2.114, 4.359, 12.242], [-2.383, 4.358, 12.405], [-0.237, 4.349, 13.802], [2.078, 6.609, 13.836], [2.072, 2.104, 13.841], [4.253, 4.354, 13.954], [-0.138, 6.517, 15.366], [1.986, 4.357, 15.374], [-0.138, 2.194, 15.369], [-2.316, 4.354, 15.424], [4.174, 4.355, 16.858], [-0.146, 4.356, 16.937], [2.027, 6.515, 16.899], [2.028, 2.196, 16.895], [-0.15, 2.164, 18.428], [-0.152, 6.548, 18.428], [-2.339, 4.358, 18.423], [2.032, 4.357, 18.428], [2.029, 2.176, 19.966], [2.027, 6.534, 19.964], [-0.154, 4.357, 19.929], [4.204, 4.356, 19.954]]}, "structure_relaxed_in_r2scan": {"lattice_angstrom": [[4.358, 4.358, 0.0], [-4.358, 4.358, 0.0], [-0.169, 2.165, 39.256]], "species": ["Sc", "Sc", "Ga", "Ga", "Cu", "Cu", "Cu", "Cu", "Ga", "Ga", "Sc", "Sc", "Sc", "Sb", "Sb", "Al", "Al", "Sb", "Sb", "Ga", "Ga", "Sb", "Sb", "Al", "Al", "Sb", "Sb", "Ga", "Ga", "Sb", "Sb", "Al", "Al", "Sb", "Sb", "Ga", "Ga", "Sb", "Sb", "Al", "Al", "Sb", "Sb", "Ga", "Sc", "Sc", "Sb", "Ga", "Cu", "Cu", "Cu", "Cu", "Ga", "Sc", "Ga", "Sc", "Cu", "Cu", "Cu", "Cu", "Sc", "Sc", "Ga", "Ga", "Cu", "Cu", "Cu", "Cu"], "cartesian_positions_angstrom": [[-2.175, 2.188, -17.857], [2.199, 2.188, -17.858], [0.01, 0.016, -17.843], [0.01, 4.363, -17.841], [-2.175, 4.367, -16.345], [2.188, 4.365, -16.344], [0.012, 6.552, -16.233], [0.015, 2.189, -16.327], [2.171, 6.546, -14.981], [-2.147, 6.545, -14.98], [0.006, 0.107, -14.642], [0.007, 4.273, -14.646], [0.004, 6.543, -12.373], [2.184, 4.361, -12.467], [-2.172, 4.362, -12.469], [-2.014, 2.183, -10.751], [2.02, 2.182, -10.751], [0.002, 6.54, -9.289], [0.003, 2.181, -9.101], [0.0, -0.051, -7.668], [0.0, 4.414, -7.668], [2.179, 4.358, -6.152], [-2.179, 4.358, -6.152], [2.179, 2.179, -4.608], [2.179, 6.537, -4.608], [0.0, 6.537, -3.064], [0.0, 2.179, -3.064], [0.0, 0.0, -1.532], [0.0, 4.358, -1.532], [2.179, 4.358, 0.0], [-2.179, 4.358, 0.0], [2.179, 2.179, 1.544], [2.179, 6.537, 1.544], [0.0, 6.537, 3.088], [0.0, 2.179, 3.088], [0.0, 0.0, 4.62], [0.0, 4.358, 4.62], [2.179, 4.358, 6.152], [-2.179, 4.358, 6.152], [2.18, 2.193, 7.705], [2.179, 6.522, 7.705], [-0.002, 2.372, 9.248], [-0.002, 6.336, 9.248], [-3.882, 4.354, 10.347], [-0.101, 2.188, 12.161], [-0.103, 6.519, 12.162], [2.067, 4.355, 12.267], [-2.38, 4.355, 12.459], [-0.214, 4.352, 13.798], [2.073, 6.583, 13.835], [2.071, 2.126, 13.838], [4.225, 4.354, 13.956], [-0.152, 6.508, 15.391], [1.979, 4.355, 15.394], [-0.153, 2.2, 15.392], [-2.308, 4.354, 15.378], [4.186, 4.354, 16.819], [-0.159, 4.354, 16.939], [2.019, 6.525, 16.882], [2.019, 2.184, 16.879], [-0.161, 2.154, 18.401], [-0.162, 6.554, 18.4], [-2.342, 4.354, 18.402], [2.03, 4.354, 18.406], [2.019, 2.171, 19.926], [2.018, 6.534, 19.924], [-0.16, 4.355, 19.89], [4.203, 4.354, 19.926]]}}], "notes_on_the_results": {"notes": ["at electron barriers under 0.15 eV the Fermi level is inside r²SCAN's own conduction band, whose electrons may hold the barrier up", "the search could add or remove atoms at the chemical potentials given, as if from a reservoir, and the interface energy includes what that gained; had the two crystals been their only source, with pure elements left over or the alloy's proportions shifted, the same cells would give 0.66 J/m², or less if those elements reacted in turn", "along (001) this ordered alloy is a stack of pure planes, and the search tried only three of each face's four endings, so which parent compound's layer meets the contact, and a surplus of up to a plane, may come from that limit or from only a slight preference"]}, "run_times": ["structure search with the learned potential PET-MAD (68 atoms): 277 s on 16 vCPUs (Intel Xeon).", "r²SCAN relaxation of a contact's cell in our DFT code (68 atoms): 38 s on 16 vCPUs (AMD EPYC).", "r²SCAN single point of a contact's cell in our DFT code (68 atoms): 80 s on 16 vCPUs (Intel Xeon).", "r²SCAN single point of the bulk semiconductor in our DFT code (4 atoms): 7 s on 16 vCPUs (Intel Xeon).", "r²SCAN single points of the bulk references in our DFT code, 5 runs (1 to 4 atoms): 4 to 8 s each on 8 vCPUs (AMD EPYC, Intel Xeon).", "r²SCAN single points of the bulk references in our DFT code, 2 runs (1 to 2 atoms): 3 to 5 s each on 16 vCPUs (AMD EPYC)."]}